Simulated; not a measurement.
{"formula": "MoSi2O6", "space_group": "C2/c", "property": "shifts of the vibrations at Γ with pressure", "method": {"name": "harmonic modes at Γ, from force constants by displacements in r²SCAN+U, in cells with 2% less and more volume, with the shape and atoms relaxed, in the same magnetic order", "program": "The DFT code, with our own scripts for the modes and their slopes", "known_error": "We haven't tested a magnet's slopes against measurement, but in 14 insulators without moments, half of 62 measured slopes, all under 10 cm⁻¹ per GPa, were met within 0.4."}, "notes": ["A Grüneisen parameter is −d ln ν/d ln V, and a slope is that times the frequency over the bulk modulus, both at zero pressure and 0 K.", "A line whose frequency is imaginary or zero is given no shift.", "In our tests, two codes' Grüneisen parameters differed by up to 0.15 for lines above 170 cm⁻¹, and mostly by up to 0.4 for those from 90 to 150, and none under 90 was compared. For a line near 90 cm⁻¹ that pressure softens fast, they were −5.9 and −4.4.", "Polar modes are taken at their transverse frequencies.", "The cell's angles change too, so the axes' changes needn't add up to the volume's.", "A negative frequency is an imaginary one.", "The remaining notes are on the crystal's structure and ground state.", "The gap in r²SCAN+U may be too narrow, but a U on Mo or W can also open a gap in a crystal that is really a metal.", "r²SCAN+U can choose the wrong magnetic order, or give one to a crystal that really has none."], "caution": "Some of these results are doubtful; see the notes after them.", "values": {"highest_mode_slope_cm-1_per_GPa": null, "highest_mode_gruneisen_parameter": null, "least_gruneisen_parameter_of_modes_from_50_cm-1": null, "modes": [{"frequency_cm-1": -104, "symmetry": "Bg", "allowed_in": "Raman", "gruneisen_parameter": null, "slope_cm-1_per_GPa": null, "kinetic_energy_and_motion": "O 45%, Mo 44%"}, {"frequency_cm-1": 105, "symmetry": "Bu", "allowed_in": "infrared", "gruneisen_parameter": null, "slope_cm-1_per_GPa": null, "kinetic_energy_and_motion": "O 95%"}, {"frequency_cm-1": 120, "symmetry": "Ag", "allowed_in": "Raman", "gruneisen_parameter": null, "slope_cm-1_per_GPa": null, "kinetic_energy_and_motion": "O 85%"}, {"frequency_cm-1": 127, "symmetry": "Bg", "allowed_in": "Raman", "gruneisen_parameter": null, "slope_cm-1_per_GPa": null, "kinetic_energy_and_motion": "O 66%, Si 30%"}, {"frequency_cm-1": 133, "symmetry": "Bu", "allowed_in": "infrared", "gruneisen_parameter": null, "slope_cm-1_per_GPa": null, "kinetic_energy_and_motion": "Mo 46%, O 37%, Si 17%"}, {"frequency_cm-1": 168, "symmetry": "Ag", "allowed_in": "Raman", "gruneisen_parameter": null, "slope_cm-1_per_GPa": null, "kinetic_energy_and_motion": "O 69%, Si 30%"}, {"frequency_cm-1": 178, "symmetry": "Bg", "allowed_in": "Raman", "gruneisen_parameter": null, "slope_cm-1_per_GPa": null, "kinetic_energy_and_motion": "Mo 54%, O 43%"}, {"frequency_cm-1": 184, "symmetry": "Au", "allowed_in": "infrared", "gruneisen_parameter": null, "slope_cm-1_per_GPa": null, "kinetic_energy_and_motion": "O 70%, Mo 18%"}, {"frequency_cm-1": 188, "symmetry": "Ag", "allowed_in": "Raman", "gruneisen_parameter": null, "slope_cm-1_per_GPa": null, "kinetic_energy_and_motion": "Mo 68%, O 16%, Si 16%"}, {"frequency_cm-1": 224, "symmetry": "Ag", "allowed_in": "Raman", "gruneisen_parameter": null, "slope_cm-1_per_GPa": null, "kinetic_energy_and_motion": "O 69%, Si 26%"}, {"frequency_cm-1": 225, "symmetry": "Bg", "allowed_in": "Raman", "gruneisen_parameter": null, "slope_cm-1_per_GPa": null, "kinetic_energy_and_motion": "Mo 54%, O 41%"}, {"frequency_cm-1": 229, "symmetry": "Bu", "allowed_in": "infrared", "gruneisen_parameter": null, "slope_cm-1_per_GPa": null, "kinetic_energy_and_motion": "O 73%, Mo 17%"}, {"frequency_cm-1": 246, "symmetry": "Au", "allowed_in": "infrared", "gruneisen_parameter": null, "slope_cm-1_per_GPa": null, "kinetic_energy_and_motion": "O 81%"}, {"frequency_cm-1": 256, "symmetry": "Bu", "allowed_in": "infrared", "gruneisen_parameter": null, "slope_cm-1_per_GPa": null, "kinetic_energy_and_motion": "O 78%, Mo 17%"}, {"frequency_cm-1": 263, "symmetry": "Bg", "allowed_in": "Raman", "gruneisen_parameter": null, "slope_cm-1_per_GPa": null, "kinetic_energy_and_motion": "O 89%"}, {"frequency_cm-1": 281, "symmetry": "Au", "allowed_in": "infrared", "gruneisen_parameter": null, "slope_cm-1_per_GPa": null, "kinetic_energy_and_motion": "O 87%"}, {"frequency_cm-1": 314, "symmetry": "Bg", "allowed_in": "Raman", "gruneisen_parameter": null, "slope_cm-1_per_GPa": null, "kinetic_energy_and_motion": "O 88%"}, {"frequency_cm-1": 319, "symmetry": "Ag", "allowed_in": "Raman", "gruneisen_parameter": null, "slope_cm-1_per_GPa": null, "kinetic_energy_and_motion": "O 89%"}, {"frequency_cm-1": 355, "symmetry": "Bg", "allowed_in": "Raman", "gruneisen_parameter": null, "slope_cm-1_per_GPa": null, "kinetic_energy_and_motion": "O 80%"}, {"frequency_cm-1": 358, "symmetry": "Bu", "allowed_in": "infrared", "gruneisen_parameter": null, "slope_cm-1_per_GPa": null, "kinetic_energy_and_motion": "O 76%, Si 16%"}, {"frequency_cm-1": 362, "symmetry": "Bu", "allowed_in": "infrared", "gruneisen_parameter": null, "slope_cm-1_per_GPa": null, "kinetic_energy_and_motion": "O 72%, Si 16%"}, {"frequency_cm-1": 376, "symmetry": "Ag", "allowed_in": "Raman", "gruneisen_parameter": null, "slope_cm-1_per_GPa": null, "kinetic_energy_and_motion": "O 84%"}, {"frequency_cm-1": 381, "symmetry": "Au", "allowed_in": "infrared", "gruneisen_parameter": null, "slope_cm-1_per_GPa": null, "kinetic_energy_and_motion": "O 83%"}, {"frequency_cm-1": 387, "symmetry": "Au", "allowed_in": "infrared", "gruneisen_parameter": null, "slope_cm-1_per_GPa": null, "kinetic_energy_and_motion": "O 76%, Mo 16%"}, {"frequency_cm-1": 392, "symmetry": "Ag", "allowed_in": "Raman", "gruneisen_parameter": null, "slope_cm-1_per_GPa": null, "kinetic_energy_and_motion": "O 75%, Si 23%"}, {"frequency_cm-1": 443, "symmetry": "Bg", "allowed_in": "Raman", "gruneisen_parameter": null, "slope_cm-1_per_GPa": null, "kinetic_energy_and_motion": "Si 47%, O 42%"}, {"frequency_cm-1": 447, "symmetry": "Bu", "allowed_in": "infrared", "gruneisen_parameter": null, "slope_cm-1_per_GPa": null, "kinetic_energy_and_motion": "O 67%, Si 26%"}, {"frequency_cm-1": 447, "symmetry": "Au", "allowed_in": "infrared", "gruneisen_parameter": null, "slope_cm-1_per_GPa": null, "kinetic_energy_and_motion": "O 64%, Si 32%"}, {"frequency_cm-1": 503, "symmetry": "Au", "allowed_in": "infrared", "gruneisen_parameter": null, "slope_cm-1_per_GPa": null, "kinetic_energy_and_motion": "O 59%, Si 32%"}, {"frequency_cm-1": 507, "symmetry": "Ag", "allowed_in": "Raman", "gruneisen_parameter": null, "slope_cm-1_per_GPa": null, "kinetic_energy_and_motion": "O 78%, Si 18%"}, {"frequency_cm-1": 517, "symmetry": "Bg", "allowed_in": "Raman", "gruneisen_parameter": null, "slope_cm-1_per_GPa": null, "kinetic_energy_and_motion": "O 94%"}, {"frequency_cm-1": 564, "symmetry": "Bg", "allowed_in": "Raman", "gruneisen_parameter": null, "slope_cm-1_per_GPa": null, "kinetic_energy_and_motion": "O 63%, Si 30%"}, {"frequency_cm-1": 584, "symmetry": "Bu", "allowed_in": "infrared", "gruneisen_parameter": null, "slope_cm-1_per_GPa": null, "kinetic_energy_and_motion": "O 65%, Si 24%"}, {"frequency_cm-1": 591, "symmetry": "Ag", "allowed_in": "Raman", "gruneisen_parameter": null, "slope_cm-1_per_GPa": null, "kinetic_energy_and_motion": "O 61%, Si 31%"}, {"frequency_cm-1": 607, "symmetry": "Au", "allowed_in": "infrared", "gruneisen_parameter": null, "slope_cm-1_per_GPa": null, "kinetic_energy_and_motion": "O 88%"}, {"frequency_cm-1": 636, "symmetry": "Bu", "allowed_in": "infrared", "gruneisen_parameter": null, "slope_cm-1_per_GPa": null, "kinetic_energy_and_motion": "Si 49%, O 48%"}, {"frequency_cm-1": 689, "symmetry": "Ag", "allowed_in": "Raman", "gruneisen_parameter": null, "slope_cm-1_per_GPa": null, "kinetic_energy_and_motion": "O 59%, Si 41%"}, {"frequency_cm-1": 795, "symmetry": "Bg", "allowed_in": "Raman", "gruneisen_parameter": null, "slope_cm-1_per_GPa": null, "kinetic_energy_and_motion": "O 66%, Si 34%; stretches Si–O"}, {"frequency_cm-1": 795, "symmetry": "Au", "allowed_in": "infrared", "gruneisen_parameter": null, "slope_cm-1_per_GPa": null, "kinetic_energy_and_motion": "O 72%, Si 27%; stretches Si–O"}, {"frequency_cm-1": 796, "symmetry": "Bu", "allowed_in": "infrared", "gruneisen_parameter": null, "slope_cm-1_per_GPa": null, "kinetic_energy_and_motion": "O 71%, Si 29%; stretches Si–O"}, {"frequency_cm-1": 813, "symmetry": "Au", "allowed_in": "infrared", "gruneisen_parameter": null, "slope_cm-1_per_GPa": null, "kinetic_energy_and_motion": "Si 85%, O 15%; stretches Si–O"}, {"frequency_cm-1": 821, "symmetry": "Bg", "allowed_in": "Raman", "gruneisen_parameter": null, "slope_cm-1_per_GPa": null, "kinetic_energy_and_motion": "Si 73%, O 26%; stretches Si–O"}, {"frequency_cm-1": 864, "symmetry": "Ag", "allowed_in": "Raman", "gruneisen_parameter": null, "slope_cm-1_per_GPa": null, "kinetic_energy_and_motion": "O 66%, Si 34%; stretches Si–O"}, {"frequency_cm-1": 884, "symmetry": "Bg", "allowed_in": "Raman", "gruneisen_parameter": null, "slope_cm-1_per_GPa": null, "kinetic_energy_and_motion": "O 68%, Si 31%; stretches Si–O"}, {"frequency_cm-1": 960, "symmetry": "Bu", "allowed_in": "infrared", "gruneisen_parameter": null, "slope_cm-1_per_GPa": null, "kinetic_energy_and_motion": "O 66%, Si 33%; stretches Si–O"}, {"frequency_cm-1": 1011, "symmetry": "Au", "allowed_in": "infrared", "gruneisen_parameter": null, "slope_cm-1_per_GPa": null, "kinetic_energy_and_motion": "O 76%, Si 24%; stretches Si–O"}, {"frequency_cm-1": 1056, "symmetry": "Ag", "allowed_in": "Raman", "gruneisen_parameter": null, "slope_cm-1_per_GPa": null, "kinetic_energy_and_motion": "O 75%, Si 25%; stretches Si–O"}, {"frequency_cm-1": 1087, "symmetry": "Bu", "allowed_in": "infrared", "gruneisen_parameter": null, "slope_cm-1_per_GPa": null, "kinetic_energy_and_motion": "O 74%, Si 26%; stretches Si–O"}, {"frequency_cm-1": 1093, "symmetry": "Ag", "allowed_in": "Raman", "gruneisen_parameter": null, "slope_cm-1_per_GPa": null, "kinetic_energy_and_motion": "O 75%, Si 25%; stretches Si–O"}, {"frequency_cm-1": 1124, "symmetry": "Au", "allowed_in": "infrared", "gruneisen_parameter": null, "slope_cm-1_per_GPa": null, "kinetic_energy_and_motion": "O 89%; stretches Si–O"}, {"frequency_cm-1": 1125, "symmetry": "Bg", "allowed_in": "Raman", "gruneisen_parameter": null, "slope_cm-1_per_GPa": null, "kinetic_energy_and_motion": "O 90%; stretches Si–O"}], "bulk_modulus_GPa": 110, "percent_change_of_axes_for_1_percent_of_volume": {"a": 0.36, "b": 0.32, "c": 0.29}}, "structure": {"cell": {"a": 9.721, "b": 9.066, "c": 5.367, "beta": 110.74}, "sites": [["Mo", "4e", 0, 0.107, 0.25], ["Si", "8f", 0.1939, 0.4188, 0.2473], ["O", "8f", 0.1233, 0.0643, 0.6337], ["O", "8f", 0.1399, 0.2508, 0.2092], ["O", "8f", 0.1386, 0.498, 0.4642]], "relaxed_in": "r²SCAN+U (U = 2.7 eV on Mo)", "starting_structure": "a calculated one from the Alexandria database"}, "ground_state": {"method": "r²SCAN+U", "program": "dft", "energy_above_hull_meV_per_atom": 85, "magnetic_order": "ferromagnetic", "kind_of_order_is_decided_in_this_method": false}, "notes_on_the_results": {"notes": ["An imaginary frequency means that in r²SCAN+U the crystal would distort along that vibration. Moving the atoms along the vibration at 104i cm⁻¹ would lower the space group to P-1.", "No shift counts as a value, since the structure is unstable as calculated.", "Its harmonic spectrum, by frozen waves, has a mode of 102i cm⁻¹ at Γ, so the crystal may distort at 0 K, and all of this is for the undistorted structure.", "The remaining notes are on the crystal's structure and ground state.", "Started from a learned potential's guess instead, DFT relaxes the crystal into another form, with space group C2/c and 11.98 Å³ per atom, which is 5 meV per atom lower.", "Another structure of this formula, one from the Materials Project in space group C2/c too but with its atoms arranged differently, lies 5 meV per atom below the crystal.", "A U works against bonds between atoms of Mo or W, and favours moments in their place. In this crystal, atoms of Mo or W have moments, and their polyhedra share edges or faces. Not all such neighbours really bond. But if these do, their moments, their couplings and the gap may be false, and a form with shorter bonds may be more stable. An oxide may also seem much more stable than it is: of 36 with such moments, the U lowered the energy above the hull in 28, and by over 100 meV per atom in 11."]}, "run_times": {"this_property": ["r²SCAN+U relaxation in a fixed cell, 9 runs (18 atoms, 175 k-points, spin-polarised): from 25 s (3 steps) to 46 s (5 steps) on 16 vCPUs (AMD EPYC), summing to 5.1 min.", "r²SCAN+U finite-difference Γ-point phonons with their ground state, 3 runs (18 atoms, 120 k-points, spin-polarised): 7.0 to 15 min each on 16 vCPUs, summing to 35 min.", "Together these used 11 vCPU-hours."]}}